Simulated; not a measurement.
{"formula": "Rb2AgSc3F12", "space_group": "R-3m", "property": "effective masses", "method": {"name": "r²SCAN without spin–orbit coupling or phonons, as the bare bands' conductivity masses, averaged over each edge's carriers at 300 K", "program": "The DFT code and BoltzTraP2 26.3.1", "known_error": "We have no test on bands as narrow as its holes', whose masses depend strongly on the functional, and whose real carriers often hop as small polarons, while in our tests the electrons' masses of 12 semiconductors were 8% off HSE06's."}, "notes": ["A carrier's mass is the harmonic mean over directions.", "The distance to the next band is the least at one k-point, among the states within 0.1 eV of the edge.", "Spin–orbit coupling splits a degenerate valence top, and can make the holes' density-of-states mass lighter.", "Coordinates of k are in the reciprocal axes of the conventional cell.", "The remaining notes are on the crystal's structure and ground state.", "r²SCAN puts Cu's and Ag's filled d levels too high, so such a compound's gap is typically 1 to 2 eV too narrow, and can close."], "structure": {"cell": {"a": 7.777, "c": 17.775}, "sites": [["Rb", "6c", 0, 0, 0.3753], ["Ag", "3a", 0, 0, 0], ["Sc", "9d", 0.5, 0, 0.5], ["F", "18h", 0.1269, 0.8731, 0.1632], ["F", "18h", 0.1616, 0.8384, 0.7227]], "relaxed_in": "r²SCAN", "starting_structure": "a calculated one from the Alexandria database"}, "values": {"electron_mass_mₑ": 0.75, "electron_masses_by_direction_mₑ": {"in the ab plane": 0.77, "along c": 0.7}, "electron_density_of_states_mass_mₑ": 0.73, "effective_density_of_conduction_states_at_300_K_per_cm3": 1.6e+19, "conduction_bottom_at": "Γ", "distance_to_the_next_conduction_band_eV": 0.44, "hole_mass_mₑ": 27, "hole_masses_by_direction_mₑ": {"in the ab plane": 40, "along c": 16}, "hole_density_of_states_mass_mₑ": 25, "effective_density_of_valence_states_at_300_K_per_cm3": 3.1e+21, "valence_top_at": "zone-boundary point k = (0, 0, 1.5)", "distance_to_the_next_valence_band_eV": 0.0}, "ground_state": {"method": "r²SCAN", "program": "dft", "energy_above_hull_meV_per_atom": 48, "magnetic_order": "none"}, "notes_on_the_results": {"notes": ["Two bands meet at the valence top, to within 5 meV."]}, "run_times": {"this_property": ["r²SCAN single point with band energies, 2 runs (18 atoms, 3×3×3 k-mesh): 12 s (bands at 6 k-points) and 19 s (bands at 31 k-points) on 4 vCPUs (Intel Xeon).", "r²SCAN single point with band energies, 3 runs (18 atoms, 3×3×3 k-mesh): from 15 s (bands at 66 k-points) to 29 s (bands at 320 k-points) on 16 vCPUs (Intel Xeon), summing to 71 s.", "BoltzTraP2, band interpolation and Boltzmann transport (18 atoms, 3 bands, 63 irreducible k-points): 4 s on 4 vCPUs (Intel Xeon).", "Together these used 21 vCPU-minutes."]}}